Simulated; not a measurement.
{"formula": "Ca2CdO2Cl2", "space_group": "C2/m", "property": "elastic stiffness", "method": {"name": "r²SCAN, from the stresses under strains of about 1% with the atoms relaxed, at 0 K", "program": "dft", "known_error": "In our tests of r²SCAN on semiconductors and insulators without moments, the bulk modulus was typically 6% from the measured one (167 crystals), and the shear modulus 4%, mostly too high (57)."}, "notes": ["The constants are the independent ones, in Voigt's notation, with x along a and y in the plane of a and b.", "The first three moduli are a polycrystal's, as Hill's means of Reuss's and Voigt's bounds, and they give the sound speeds and the Debye temperature. The hydrostatic bulk modulus is a single crystal's, in the limit of zero pressure. The minimum conductivity is Cahill's estimate of what vibrations alone would carry in the same solid fully disordered, at high temperature, and isn't the crystal's.", "An elastically stable crystal can still have unstable vibrations.", "The remaining notes are on the crystal's structure and ground state.", "The gap in r²SCAN is typically 20 to 30% too narrow, by our tests."], "structure": {"cell": {"a": 12.754, "b": 3.772, "c": 6.72, "beta": 120.3}, "sites": [["Ca", "4i", 0.227, 0, 0.7718], ["Cd", "2a", 0, 0, 0], ["O", "4i", 0.1703, 0, 0.0397], ["Cl", "4i", 0.3983, 0, 0.6042]], "relaxed_in": "r²SCAN", "starting_structure": "a calculated one, made by putting other elements into a structure from the Materials Project or the Crystallography Open Database and relaxing it with the learned potential PET-OMat"}, "values": {"bulk_modulus_GPa": 54.5, "shear_modulus_GPa": 23.0, "young_modulus_GPa": 60.6, "poisson_ratio": 0.31, "elastically_stable": true, "elastic_constants_GPa": {"C11": 108, "C12": 30.3, "C13": 41.0, "C22": 91.4, "C23": 39.0, "C33": 79.6, "C44": 32.2, "C55": 19.0, "C66": 16.0, "C15": -14.9, "C25": 0.3, "C35": -3.3, "C46": -3.3}, "density_g_per_cm3": 3.52, "hydrostatic_bulk_modulus_GPa": 53.5, "bulk_modulus_bounds_GPa": [53.5, 55.5], "shear_modulus_bounds_GPa": [21.4, 24.7], "universal_anisotropy_index": 0.8, "bulk_over_shear_modulus": 2.37, "young_moduli_along_x_y_z_GPa": [75.6, 70.4, 54.9], "linear_compressibilities_along_x_y_z_per_TPa": [5.73, 6.1, 6.86], "longitudinal_sound_speed_km_per_s": 4.92, "transverse_sound_speed_km_per_s": 2.56, "mean_sound_speed_km_per_s": 2.86, "debye_temperature_K": 314, "minimum_lattice_thermal_conductivity_W_per_m_K": 0.76}, "ground_state": {"method": "r²SCAN", "program": "dft", "energy_above_hull_meV_per_atom": 24, "magnetic_order": "none"}, "run_times": {"this_property": ["r²SCAN relaxation in a fixed cell for the elastic constants, 5 runs (7 atoms, 135 k-points): from 14 s (2 steps) to 25 s (4 steps) on 4 vCPUs (Intel Xeon), summing to 1.8 min.", "r²SCAN relaxation in a fixed cell for the elastic constants, 4 runs (7 atoms, 135 k-points): from 7 s (4 steps) to 14 s (5 steps) on 16 vCPUs (Intel Xeon), summing to 40 s.", "Together these used 18 vCPU-minutes."]}}